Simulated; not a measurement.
{"series": "SiH2N(CH3)2*, on the clean faces of conductors", "what_changes": "the face", "about": "These values are gathered from the members' own records, and the series may have further members that aren't given here. A pair of members is compared in the methods that have both. The methods disagree on it if two put it in opposite orders, each by more than any stated margin, and it's otherwise too close to tell if one is within that margin. Signs are counted likewise. A percentage is null where the mean size is within the margin. Agreement between methods doesn't show that they're right.", "quantities": [{"quantity": "the energy of 2 CH4(g) + NH3(g) + SiH4(g) → SiH2N(CH3)2* + 3.5 H2(g), in eV", "methods_and_checks": ["Plane-wave PAW DFT. rev-vdW-DF2 made the structures and vibrations, from starts that learned potentials proposed, and r²SCAN+rVV10, optB88-vdW and RPBE are single points on those structures. optB88-vdW is close kin to rev-vdW-DF2, so their agreement shows little, and RPBE has no dispersion, so it binds large fragments too weakly. A star marks what is adsorbed. Each fragment is alone in its cell on a clean face, where a film that grows is crowded and rough. Energies are electronic, with no zero-point energy unless they say so. Against 9 binding energies of H, O and small molecules on Ru, Rh and Ir, derived from measurements, the mean absolute error was 0.33 eV (29% of the mean size) in rev-vdW-DF2, 0.49 (43%) in r²SCAN+rVV10, 0.33 (29%) in optB88-vdW and 0.29 (25%) in RPBE. In rev-vdW-DF2, all of them were too strong. RPBE's error is mostly that of NH₃ and two alkanes, which it binds too weakly or not at all. In rev-vdW-DF2, 7 differences between them of over 0.2 eV (0.61 on average) were 25% off, and 100% had the right sign. So rev-vdW-DF2 missed our pass mark (0.2 eV and 25%, with differences under 50% off and 85% right in sign). Trends between faces are barely tested. No measured case had a halogen, a precursor or a large ligand, or was on Mo or a compound."], "members": [{"member": "C49-TiSi₂(021)", "rev-vdW-DF2": 0.35, "r²SCAN+rVV10": 0.52, "optB88-vdW": 0.47, "RPBE": 2.07}, {"member": "C54-TiSi₂(111)", "rev-vdW-DF2": 0.35, "r²SCAN+rVV10": 0.59, "optB88-vdW": 0.36, "RPBE": 1.77}, {"member": "C54-TiSi₂(131)", "rev-vdW-DF2": -0.64, "r²SCAN+rVV10": -0.56, "optB88-vdW": -0.61, "RPBE": 0.94}, {"member": "CoSi(100)", "rev-vdW-DF2": -0.47, "r²SCAN+rVV10": -0.58, "optB88-vdW": -0.32, "RPBE": 1.27}, {"member": "CoSi₂(110)", "rev-vdW-DF2": 0.17, "r²SCAN+rVV10": 0.22, "optB88-vdW": 0.16, "RPBE": 1.76}, {"member": "CoSi₂(111)", "rev-vdW-DF2": -0.14, "r²SCAN+rVV10": -0.18, "optB88-vdW": -0.1, "RPBE": 1.36}, {"member": "CsCl-type RuSi(110)", "rev-vdW-DF2": -0.33, "r²SCAN+rVV10": -0.22, "optB88-vdW": -0.28, "RPBE": 1.28}, {"member": "HfSi(210)", "rev-vdW-DF2": -0.17, "r²SCAN+rVV10": -0.04, "optB88-vdW": -0.15, "RPBE": 1.45}, {"member": "IrSi(011)", "note": "In DFT 2 of its 5 starts didn't stay whole, and the lowest of those became SiHN(CH3)2* + H*, so this minimum may be a high and short-lived one, whose energy is no guide to how strongly the face binds it.", "rev-vdW-DF2": -1.03, "r²SCAN+rVV10": -1.17, "optB88-vdW": -0.91, "RPBE": 0.61}, {"member": "MnP-type RhSi(011)", "rev-vdW-DF2": -0.75, "r²SCAN+rVV10": -0.73, "optB88-vdW": -0.69, "RPBE": 0.9}, {"member": "Mo(110)", "rev-vdW-DF2": -0.98, "r²SCAN+rVV10": -0.99, "optB88-vdW": -0.94, "RPBE": 0.67}, {"member": "Mo(111)", "rev-vdW-DF2": -1.67, "r²SCAN+rVV10": -1.84, "optB88-vdW": -1.51, "RPBE": -0.09}, {"member": "Mo(321)", "rev-vdW-DF2": -1.35, "r²SCAN+rVV10": -1.44, "optB88-vdW": -1.21, "RPBE": 0.27}, {"member": "Mo₃Si(110)", "rev-vdW-DF2": -0.31, "r²SCAN+rVV10": -0.18, "optB88-vdW": -0.23, "RPBE": 1.23}, {"member": "NbSi₂(10-12)", "rev-vdW-DF2": -0.09, "r²SCAN+rVV10": 0.03, "optB88-vdW": -0.07, "RPBE": 1.41}, {"member": "NiSi(010)", "rev-vdW-DF2": -0.36, "r²SCAN+rVV10": -0.42, "optB88-vdW": -0.26, "RPBE": 1.34}, {"member": "NiSi(111)", "rev-vdW-DF2": -0.12, "r²SCAN+rVV10": -0.1, "optB88-vdW": -0.12, "RPBE": 1.43}, {"member": "NiSi₂(111)", "rev-vdW-DF2": 0.53, "r²SCAN+rVV10": 0.62, "optB88-vdW": 0.48, "RPBE": 2.04}, {"member": "PtSi(011)", "rev-vdW-DF2": -0.2, "r²SCAN+rVV10": -0.2, "optB88-vdW": -0.22, "RPBE": 1.37}, {"member": "ScSi(010)", "rev-vdW-DF2": 0.13, "r²SCAN+rVV10": 0.33, "optB88-vdW": -0.01, "RPBE": 1.46}, {"member": "TaSi₂(10-12)", "rev-vdW-DF2": -0.11, "r²SCAN+rVV10": -0.02, "optB88-vdW": -0.09, "RPBE": 1.39}, {"member": "TiSi(210)", "rev-vdW-DF2": -0.02, "r²SCAN+rVV10": 0.15, "optB88-vdW": 0.0, "RPBE": 1.61}, {"member": "Ti₅Si₃(0001)", "note": "It has no spin in r²SCAN+rVV10, which would make the slab a stronger magnet. Its energy includes rev-vdW-DF2's change with spin less the clean slab's, of -0.01 eV. It had the program's warning on its electronic state: unconfirmed state.", "rev-vdW-DF2": -1.29, "r²SCAN+rVV10": -1.19, "optB88-vdW": -1.23, "RPBE": 0.41}, {"member": "W(110)", "rev-vdW-DF2": -1.19, "r²SCAN+rVV10": -1.32, "optB88-vdW": -1.09, "RPBE": 0.43}, {"member": "ZrSi₂(021)", "rev-vdW-DF2": 0.26, "r²SCAN+rVV10": 0.39, "optB88-vdW": 0.22, "RPBE": 1.59}, {"member": "hexagonal MoSi₂(10-11)", "note": "It moves an atom of the slab by 0.89 Å, so it doesn't simply lie on the face as that was cut. In DFT 1 of its 5 starts didn't stay whole, and the lowest of those became SiHN(CH3)2* + H*, so this minimum may be a high and short-lived one, whose energy is no guide to how strongly the face binds it.", "rev-vdW-DF2": 0.05, "r²SCAN+rVV10": 0.12, "optB88-vdW": 0.18, "RPBE": 1.73}, {"member": "tetragonal MoSi₂(110)", "rev-vdW-DF2": 0.0, "r²SCAN+rVV10": 0.22, "optB88-vdW": -0.01, "RPBE": 1.64}, {"member": "tetragonal MoSi₂(112)", "rev-vdW-DF2": -0.11, "r²SCAN+rVV10": -0.03, "optB88-vdW": -0.09, "RPBE": 1.45}, {"member": "tetragonal WSi₂(112)", "rev-vdW-DF2": -0.2, "r²SCAN+rVV10": -0.09, "optB88-vdW": -0.18, "RPBE": 1.3}, {"member": "δ-Ni₂Si(100)", "rev-vdW-DF2": -0.81, "r²SCAN+rVV10": -0.95, "optB88-vdW": -0.65, "RPBE": 0.67}], "agreement": {"margin": 0.05, "all methods but RPBE": {"on_each_member's_sign": {"agree": 22, "disagree": 0, "too_close_to_tell": 8}, "on_each_pair's_order": {"agree": 384, "disagree": 6, "too_close_to_tell": 45}}, "all methods": {"on_each_member's_sign": {"agree": 6, "disagree": 20, "too_close_to_tell": 4}, "on_each_pair's_order": {"agree": 365, "disagree": 14, "too_close_to_tell": 56}}, "r²SCAN+rVV10 against rev-vdW-DF2": {"on_each_member's_sign": {"agree": 23, "disagree": 0, "too_close_to_tell": 7}, "on_each_pair's_order": {"agree": 396, "disagree": 2, "too_close_to_tell": 37}, "mean_difference": 0.048, "mean_absolute_difference_as_percent_of_the_mean_size": 22.7, "mean_absolute_difference_in_changes_between_members_as_percent_of_their_mean_size": 21.0}, "optB88-vdW against rev-vdW-DF2": {"on_each_member's_sign": {"agree": 26, "disagree": 0, "too_close_to_tell": 4}, "on_each_pair's_order": {"agree": 399, "disagree": 1, "too_close_to_tell": 35}, "mean_difference": 0.0467, "mean_absolute_difference_as_percent_of_the_mean_size": 13.7, "mean_absolute_difference_in_changes_between_members_as_percent_of_their_mean_size": 12.5}, "RPBE against rev-vdW-DF2": {"on_each_member's_sign": {"agree": 7, "disagree": 20, "too_close_to_tell": 3}, "on_each_pair's_order": {"agree": 380, "disagree": 6, "too_close_to_tell": 49}, "mean_difference": 1.58, "mean_absolute_difference_as_percent_of_the_mean_size": 333.3, "mean_absolute_difference_in_changes_between_members_as_percent_of_their_mean_size": 18.2}}}]}